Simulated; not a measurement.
{"formula": "Nb3GeC", "space_group": "Cmcm", "property": "optical response and colour of a metal", "method": {"name": "r²SCAN", "program": "dft", "known_error": "In our tests on 21 metals, its reflectance near 633 nm missed the measured one by 4 percentage points in the median, but by 19 to 28 in copper, TiN and AuAl₂, and in an earlier test by 38 in VN."}, "notes": ["The spectrum is that of independent particles, without local fields or spin–orbit coupling. The free electrons' damping isn't calculated, but taken as 0.1 eV. The transitions between bands are smeared by 0.1 eV, and their lifetimes, which would smooth peaks and dips, are left out.", "A reflectance is a flat surface's at normal incidence, and the colour is that of its mirror reflection in daylight. They and ε are means over polarisations. The film is free-standing and has that mean ε, and the sunlight is AM1.5G. The sphere is far smaller than the wavelength, and a value for a range is a mean over photon energy.", "The lowest plasmon is taken as the first energy at which ε₁ rises through zero with an ε₂ under 2, or under 5 if that zero is sharp. The strongest peak of energy loss can lie far higher. Over 8 eV ε₁ often grazes zero, so the plasmon can be many eV wide, and another zero could have counted. Its energy hasn't been tested against measurement."], "structure": {"cell": {"a": 3.343, "b": 10.566, "c": 8.358}, "sites": [["Nb", "4c", 0, 0.052, 0.25], ["Nb", "8f", 0, 0.3663, 0.0529], ["Ge", "4c", 0, 0.7445, 0.25], ["C", "4a", 0, 0, 0]], "relaxed_in": "r²SCAN", "starting_structure": "a calculated one, made by putting other elements into a structure from the Materials Project or the Crystallography Open Database and relaxing it with the learned potential PET-OMat"}, "values": {"unscreened_plasma_energy_of_free_electrons_eV": 3.51, "least_unscreened_plasma_energy_over_polarisations_eV": 2.79, "polarisation_of_plasmon_and_onset": "along c", "lowest_plasmon_eV": 20.58, "interband_onset_eV": null, "reflectance_percent": {"450 nm": 50, "550 nm": 54, "633 nm": 56, "650 nm": 57}, "permittivity_at_633_nm": {"ε1": 0.57, "ε2": 24}, "interband_ε2": {"0.5 eV": 50, "0.75 eV": 42, "1 eV": 45, "1.25 eV": 38, "1.5 eV": 32, "2 eV": 23, "3 eV": 14, "5 eV": 10}, "colour_CIELAB": {"L*": 78, "a*": 1, "b*": 4, "C*": 4}, "sunlight_absorbed_by_an_opaque_piece_percent": 42, "daylight_through_a_10_nm_film_percent": 21, "width_of_hyperbolic_range_eV": 0.0, "absorption_of_a_small_sphere_in_water_um2_per_um3": {"400 to 700 nm": 13, "700 to 1350 nm": 3.9}, "mean_interband_ε2_from_800_to_2500_nm": 41}, "ground_state": {"method": "r²SCAN", "program": "dft", "energy_above_hull_meV_per_atom": 0, "magnetic_order": "none"}, "notes_on_the_results": {"notes": ["The free electrons' plasma energy is 3.51 eV (2.8 along a, 2.9 along b and 4.6 along c). The plasmon is given for light polarised along c, where the crystal conducts best. That polarisation's ε₁ first rises through zero at 0.79 eV, but with an ε₂ of 30 that is too damped to count as a plasmon. The lowest zero that is sharp, or has little loss, is the plasmon at 20.58 eV.", "For light polarised along c, the ε₂ of the transitions between bands is already over 1 at 0.3 eV, the lowest energy that is looked at, so no onset is given. A clear window, in which it stays under 1 just above the plasmon, is looked for only where the plasmon lies under 5 eV.", "At 633 nm, depending on the polarisation, it reflects 58% along a, 55% along b and 54% along c, a contrast of 5 points by the unrounded values.", "The absorption of a small sphere of it in water has no strong, clear peak between 0.5 and 5 eV, but rises to 46 μm² per μm³ by 5 eV. The sphere's plasmon needs ε₁ near −3.5 and a small ε₂.", "From 4.68 eV to 5.91 eV, ε₁ is negative for one polarisation and positive for another, and that is the widest of several such stretches. But to count as hyperbolic it has to be larger in size than ε₂ in both, and no such range is 0.05 eV wide. Within that stretch it comes nearest at 5.46 eV, where ε is 0.67 + 9.0i along a, −0.80 + 10i along b and 0.84 + 10i along c."]}, "run_times": {"this_property": ["r²SCAN single point with independent-particle optics (10 atoms, 432 k-points, 76 empty bands): 44 min on 4 vCPUs (AMD EPYC)."]}}